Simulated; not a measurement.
{"material": "amorphous Zr₅₈Hf₃₀La₁₂ oxynitride with 27% N", "family": "amorphous high-κ oxides", "design": {"base": "Zr", "second": "Hf", "second_percent": 30, "third": "La", "third_percent": 12, "fourth": null, "fourth_percent": 0, "nitrogen": 27}, "nominal_atomic_percent": {"Hf": 11.07, "La": 4.43, "N": 17.03, "O": 46.06, "Zr": 21.41}, "method": "One cell of this glass, which learned potentials quenched from the melt and DFT then relaxed. One cell's values scatter about the glass's. Springs kept the hot anions from pairing. So fast a quench leaves more disorder than a real glass has, and the composition may really crystallise or unmix. VASP then calculated the cells in r²SCAN+rVV10 at one k-point, without spin. A cell counts as relaxed if no force is over 0.15 eV/Å. A learned potential proposes how the ions follow a strain or a field, and directions in which it slides are pinned. That can leave one cell's modulus a fifth too high. The moduli are Voigt's averages, an upper bound. Neighbours are counted within 1.32 times the cation's usual distance to its three nearest anions, and their means are over the cations. The mean bond length averages each kind of bond's median. The formation energy is from the elements' crystals and molecules, whose runs had their own cutoff and k-meshes, with no correction. The electrons' responses are plain r²SCAN's. The spectrum is of independent electrons on a finer mesh, with the empty bands raised by HSE06's shift. Tauc's line is fitted where α is 30,000 to 200,000 per cm, and no gap is given where it ends well below the cells' lowest transitions. The index is at 633 nm, from ε∞ in a finite field, with that spectrum's dispersion.", "check_against_measurements": {"summary": "Against measurements on dense films and bulk glasses of oxides and oxynitrides, this method's mean error, and its root-mean-square error in a change, were: density 1% low and 5% (45 cases); Young's modulus 18% low and 21% (29 cases); index 1% high and 3% (34 cases); dielectric constant κ 3% low and 37% (76 cases); Tauc gap 13% low and 23% (31 cases, and 1 with no value). Over amorphous materials of all sorts, they were 1% high and 2% for 50 bond lengths, and 1% high and 13% for 53 coordination numbers. No formation energy or thermal conductivity was compared.", "properties": {"density": {"bar": "met", "least_change_taken_as_resolved": "12%"}, "Young's modulus": {"bar": "missed, with an error in a change of 21% (23% among films), against a bar of 11% and 64% for predicting no change", "least_change_taken_as_resolved": "26%"}, "refractive index": {"bar": "missed, with an error in a change of 4.1% among films, against a bar of 3.5% and 19% for predicting no change", "least_change_taken_as_resolved": "7%"}, "dielectric constant κ": {"bar": "missed, with an error in a change of 37% (45% among films), against a bar of 15% and 90% for predicting no change", "least_change_taken_as_resolved": "57%"}, "Tauc gap": {"bar": "missed, with an error in a change of 23%, against a bar of 9% and 39% for predicting no change", "least_change_taken_as_resolved": "26%"}, "mean bond length": {"bar": "missed, with an error in a change of 2.7% among films, against a bar of 2% and 22% for predicting no change", "least_change_taken_as_resolved": "4%"}, "mean coordination number": {"bar": "missed, with an error in a change of 13% (15% among films), against a bar of 10% and 69% for predicting no change", "least_change_taken_as_resolved": "17%"}}}, "known_limit": "In the comparison with measurements, five of nine films with much La or Zr had a calculated κ of 1.6 to 1.8 times the measured one, though two of LaLuO₃ had a third too little. So a rise in κ that comes from adding either may not be real.", "atoms_in_the_cell": {"Hf": 11, "La": 5, "N": 17, "O": 48, "Zr": 22}, "density_g_per_cm3": 6.974, "youngs_modulus_gpa": 143.601, "mean_coordination": 6.342, "mean_bond_length_angstrom": 2.21, "formation_energy_ev_per_atom": -3.116, "static_dielectric_constant": 27.117, "refractive_index": 2.379, "tauc_gap_ev": 3.315, "bulk_modulus_gpa": 122.72, "shear_modulus_gpa": 55.021, "electronic_dielectric_constant": 5.353, "hse06_gap_between_levels_at_gamma_ev": 3.394, "failures": [], "structure_from_the_learned_potential": {"cubic_cell_side_angstrom": 11.044, "positions_angstrom": {"Hf": [[7.697, 5.625, 7.169], [9.136, 3.103, 2.389], [0.627, 2.911, 4.596], [7.042, 0.36, 4.47], [6.586, 0.209, 0.373], [4.521, 6.036, 6.905], [2.759, 0.038, 4.796], [5.014, 5.777, 9.96], [2.705, 5.595, 3.949], [7.938, 4.943, 10.988], [10.518, 9.304, 0.322]], "La": [[4.78, 7.582, 1.533], [1.678, 6.256, 0.202], [6.162, 2.609, 8.583], [5.456, 10.304, 7.836], [10.767, 2.182, 9.826]], "N": [[9.429, 6.817, 6.648], [6.576, 6.542, 0.191], [1.108, 6.852, 4.547], [1.306, 8.964, 10.29], [6.307, 4.002, 10.457], [10.969, 1.962, 2.656], [3.738, 4.713, 8.675], [0.77, 10.063, 4.443], [6.739, 6.987, 5.735], [8.851, 7.24, 3.867], [2.056, 3.697, 3.415], [2.475, 10.292, 6.697], [3.931, 5.063, 0.488], [6.902, 1.84, 5.978], [4.366, 8.35, 7.039], [3.965, 6.734, 5.021], [6.981, 0.487, 9.461]], "O": [[3.726, 7.46, 10.032], [5.312, 5.518, 2.944], [4.627, 0.008, 0.602], [9.173, 10.384, 1.702], [0.579, 5.732, 8.93], [10.195, 4.292, 3.597], [1.702, 1.268, 10.975], [9.319, 3.411, 0.383], [3.228, 4.362, 5.933], [6.328, 7.981, 3.254], [5.83, 4.413, 6.453], [4.064, 1.823, 9.43], [4.795, 0.573, 4.538], [9.26, 1.391, 7.833], [7.664, 4.593, 2.09], [7.28, 9.036, 8.495], [8.252, 3.799, 7.824], [9.454, 9.804, 6.856], [8.673, 6.145, 9.363], [6.787, 9.216, 0.56], [0.685, 10.287, 1.716], [2.662, 6.753, 2.333], [2.733, 0.796, 2.782], [3.333, 9.132, 4.255], [0.22, 4.271, 6.083], [4.327, 1.63, 6.95], [2.506, 6.635, 7.355], [6.415, 1.971, 1.317], [9.881, 0.068, 10.336], [3.84, 2.597, 1.179], [6.647, 9.814, 5.748], [0.332, 7.707, 1.503], [10.279, 1.309, 5.317], [8.253, 4.686, 5.262], [0.77, 8.477, 7.415], [9.614, 8.708, 9.503], [0.689, 0.525, 8.231], [1.339, 3.831, 0.253], [1.713, 2.922, 8.603], [6.411, 10.747, 2.663], [1.83, 1.642, 5.698], [8.628, 9.997, 4.159], [8.38, 1.65, 3.542], [6.135, 6.309, 8.29], [8.97, 7.933, 0.794], [3.393, 10.398, 9.263], [5.22, 2.893, 3.477], [3.052, 9.164, 1.62]], "Zr": [[1.772, 2.474, 1.8], [7.098, 5.946, 3.925], [8.714, 2.602, 6.226], [8.014, 8.838, 2.361], [7.651, 7.908, 10.17], [0.182, 10.779, 6.468], [5.176, 8.375, 5.097], [3.156, 3.361, 10.267], [10.35, 0.1, 3.252], [2.532, 10.482, 0.195], [5.421, 3.992, 1.539], [2.267, 8.134, 5.857], [1.52, 8.59, 2.827], [10.258, 5.952, 4.831], [4.946, 2.849, 5.484], [2.658, 1.025, 8.031], [8.752, 10.665, 8.728], [2.571, 8.608, 8.701], [10.453, 7.243, 8.354], [1.859, 4.657, 7.527], [4.739, 1.102, 2.444], [8.355, 8.446, 5.659]]}}, "structure_relaxed_by_dft": {"cubic_cell_side_angstrom": 11.053, "positions_angstrom": {"Hf": [[7.706, 5.641, 7.201], [9.148, 3.091, 2.376], [0.599, 2.908, 4.621], [7.059, 0.359, 4.446], [6.565, 0.198, 0.377], [4.559, 6.051, 6.9], [2.767, 0.042, 4.784], [5.019, 5.759, 9.972], [2.75, 5.58, 3.943], [7.946, 4.966, 11.014], [10.523, 9.3, 0.315]], "La": [[4.788, 7.6, 1.532], [1.695, 6.257, 0.219], [6.17, 2.606, 8.6], [5.457, 10.307, 7.813], [10.762, 2.2, 9.837]], "N": [[9.431, 6.829, 6.659], [6.567, 6.564, 0.182], [1.132, 6.856, 4.543], [1.295, 8.971, 10.275], [6.318, 4.021, 10.473], [10.978, 1.972, 2.667], [3.761, 4.687, 8.666], [0.765, 10.061, 4.438], [6.735, 6.989, 5.745], [8.855, 7.237, 3.88], [2.036, 3.692, 3.436], [2.483, 10.309, 6.701], [3.921, 5.052, 0.497], [6.914, 1.854, 5.948], [4.382, 8.39, 7.014], [3.96, 6.752, 5.036], [6.973, 0.474, 9.472]], "O": [[3.731, 7.44, 10.051], [5.298, 5.512, 2.975], [4.605, 0.007, 0.603], [9.21, 10.331, 1.718], [0.625, 5.785, 8.926], [10.162, 4.274, 3.64], [1.713, 1.302, 10.963], [9.339, 3.433, 0.377], [3.251, 4.371, 5.908], [6.344, 7.972, 3.244], [5.85, 4.424, 6.477], [4.072, 1.802, 9.452], [4.786, 0.586, 4.548], [9.24, 1.426, 7.882], [7.668, 4.596, 2.096], [7.308, 9.036, 8.448], [8.245, 3.813, 7.866], [9.479, 9.825, 6.868], [8.688, 6.16, 9.369], [6.815, 9.227, 0.549], [0.704, 10.305, 1.684], [2.672, 6.764, 2.339], [2.722, 0.775, 2.762], [3.332, 9.15, 4.244], [0.242, 4.293, 6.097], [4.31, 1.653, 6.957], [2.555, 6.662, 7.371], [6.398, 1.97, 1.315], [9.873, 0.084, 10.371], [3.831, 2.6, 1.194], [6.644, 9.825, 5.73], [0.322, 7.715, 1.5], [10.258, 1.319, 5.335], [8.266, 4.69, 5.31], [0.778, 8.476, 7.393], [9.616, 8.738, 9.517], [0.675, 0.547, 8.232], [1.336, 3.845, 0.257], [1.718, 2.94, 8.606], [6.38, 10.766, 2.657], [1.802, 1.62, 5.683], [8.624, 9.987, 4.162], [8.415, 1.578, 3.458], [6.139, 6.344, 8.314], [8.981, 7.896, 0.774], [3.383, 10.387, 9.276], [5.202, 2.89, 3.484], [3.04, 9.15, 1.589]], "Zr": [[1.759, 2.491, 1.818], [7.119, 5.929, 3.955], [8.718, 2.632, 6.261], [8.049, 8.785, 2.366], [7.651, 7.919, 10.158], [0.208, 10.779, 6.464], [5.183, 8.385, 5.078], [3.141, 3.333, 10.278], [10.344, 0.099, 3.247], [2.527, 10.508, 0.21], [5.414, 3.992, 1.559], [2.278, 8.134, 5.854], [1.521, 8.597, 2.816], [10.292, 5.954, 4.844], [4.934, 2.872, 5.499], [2.657, 1.006, 8.048], [8.767, 10.694, 8.743], [2.57, 8.585, 8.739], [10.46, 7.273, 8.364], [1.897, 4.681, 7.54], [4.727, 1.104, 2.45], [8.36, 8.466, 5.687]]}}, "run_times": ["melt and quench on the learned potential PET-MAD-S 1.6 (with VASP's single points, to correct its pressure), 6 runs (98 to 103 atoms): 6,703 to 8,999 s each on 4 vCPUs (AMD EPYC).", "r²SCAN+rVV10 relaxation in VASP, 6 runs (98 to 103 atoms): 586 to 2,304 s each on 16 vCPUs (AMD EPYC, Intel Xeon).", "r²SCAN response to a field in VASP, 4 runs (100 to 103 atoms): 1,865 to 3,655 s each on 16 vCPUs (AMD EPYC).", "r²SCAN+rVV10 force constants in VASP, 4 runs (100 to 103 atoms): 619 to 1,743 s each on 16 vCPUs (AMD EPYC).", "r²SCAN+rVV10 elastic constants in VASP, 6 runs (98 to 103 atoms): 956 to 1,695 s each on 16 vCPUs (AMD EPYC, Intel Xeon).", "HSE06 levels in VASP, 4 runs (100 to 103 atoms): 235 to 363 s each on 16 vCPUs (AMD EPYC, Intel Xeon).", "r²SCAN optical spectrum in VASP, 4 runs (100 to 103 atoms): 537 to 1,299 s each on 16 vCPUs (AMD EPYC)."]}